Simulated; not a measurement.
{"formula": "Li4Tl3Pb", "space_group": "I4/mmm", "property": "electric field gradients and quadrupole couplings", "method": {"name": "r²SCAN", "program": "dft", "known_error": "In our tests on 74 crystals, 83 quadrupole couplings of various elements lay typically 10% from the measured ones, and within 25% four times in five, though small ones can be far off."}, "notes": ["The gradients are for atoms at rest. Vzz is the tensor's principal value of largest size. A coupling is the size of eQVzz/h, for the isotope's tabulated quadrupole moment Q (Stone, IAEA, INDC(NDS)-0833, 2021). A site's number counts its element's sites in the structure's order.", "Spin–orbit coupling is left out, which can move the gradients at and beside Tl and Pb. In our tests it moved some heavy elements' by next to nothing, and Bi's in Bi₂Se₃ by over half."], "values": {"sites": {"Li": {"Vzz_1e21_V_per_m2": 0.03}, "Tl1": {"Vzz_1e21_V_per_m2": -6.26, "asymmetry": 0.0}, "Tl2": {"Vzz_1e21_V_per_m2": null}, "Pb": {"Vzz_1e21_V_per_m2": 10.2, "asymmetry": 0.0}}}, "structure": {"cell": {"a": 5.006, "c": 13.421}, "sites": [["Li", "8g", 0, 0.5, 0.126], ["Tl", "2a", 0, 0, 0], ["Tl", "4e", 0, 0, 0.2505], ["Pb", "2b", 0, 0, 0.5]], "relaxed_in": "r²SCAN", "starting_structure": "a calculated one from the Alexandria database"}, "ground_state": {"method": "r²SCAN", "program": "dft", "energy_above_hull_meV_per_atom": 3, "magnetic_order": "none"}, "notes_on_the_results": {"notes": ["In 10²¹ V/m², Vzz comes out as +0.55 (asymmetry 0.00) at Tl2. That isn't given as a value, since it changes much with the k-points.", "Among the atoms of Li, Vzz lies along 2 different directions.", "At Tl1 and Pb, a coarser mesh of k-points may change the gradient by up to a quarter, or by 0.04 × 10²¹ V/m² where it is small.", "We haven't compared a gradient at Tl1 and Pb with measurement, so the known error doesn't cover it.", "At Li the asymmetry comes out as 0.03, with Vzz at right angles to c, and 7Li's coupling and highest NQR line as 0.027 and 0.014 MHz. Only Vzz is given as a value, and it shows only that the gradient is near zero, since in a metal so small a one may be mostly the k-mesh's noise.", "The remaining notes are on the crystal's structure and ground state.", "Spin–orbit coupling takes the ground state's density of states at the Fermi level from 0.30 to 0.22 per eV per atom."]}, "run_times": {"this_property": ["r²SCAN single point with electric field gradients (8 atoms, 2,304 k-points): 10 s on 16 vCPUs (Intel Xeon).", "r²SCAN single point with electric field gradients (8 atoms, 1,125 k-points): 16 s on 4 vCPUs (Intel Xeon).", "Together these used 3.7 vCPU-minutes."]}}